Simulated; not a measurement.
{"formula": "Rb2K2RuO4", "space_group": "C2/m", "property": "electric field gradients and quadrupole couplings", "method": {"name": "r²SCAN", "program": "dft", "known_error": "In our tests on 74 crystals, none a known magnet or with a U, 83 quadrupole couplings lay typically 10% from the measured ones, but small ones can be far off, and in four salts with nearly degenerate d orbitals Fe's Mössbauer splittings were mostly 1.6 to 3 times too large."}, "notes": ["The gradients are for atoms at rest. Vzz is the tensor's principal value of largest size. A coupling is the size of eQVzz/h, for the isotope's tabulated quadrupole moment Q (Stone, IAEA, INDC(NDS)-0833, 2021).", "The gradients are those of the magnetic state, whose order, uneven filling of the orbitals or slight distortion can give a site a gradient or an asymmetry that the structure's symmetry forbids. Where it makes a site's atoms differ, the largest is given. An NQR line leaves out the hyperfine field of that order, which would split it.", "The remaining notes are on the crystal's structure and ground state.", "r²SCAN can choose the wrong magnetic order, or give one to a crystal that really has none."], "caution": "The crystal's structure or ground state is in some doubt; see the notes after the results.", "values": {"sites": {"Rb": {"Vzz_1e21_V_per_m2": -7.85, "asymmetry": 0.75, "isotope": "87Rb", "quadrupole_coupling_size_MHz": 25.3, "highest_NQR_line_MHz": 13.8}, "K": {"Vzz_1e21_V_per_m2": 3.49, "asymmetry": 0.11, "Vzz_axis": "at 85° to its shortest bond (to O)", "isotope": "39K", "quadrupole_coupling_size_MHz": 5.08, "highest_NQR_line_MHz": 2.55}, "Ru": {"Vzz_1e21_V_per_m2": 1.66, "asymmetry": 0.37, "isotope": "101Ru", "quadrupole_coupling_size_MHz": 18.5, "highest_NQR_line_MHz": 5.41}, "O": {"Vzz_1e21_V_per_m2": -2.09, "asymmetry": 0.24, "isotope": "17O", "quadrupole_coupling_size_MHz": 1.3, "highest_NQR_line_MHz": 0.384}}}, "structure": {"cell": {"a": 9.158, "b": 6.342, "c": 6.399, "beta": 103.88}, "sites": [["Rb", "4i", 0.1897, 0, 0.5837], ["K", "4i", 0.3721, 0, 0.121], ["Ru", "2a", 0, 0, 0], ["O", "8j", 0.0977, 0.2107, 0.1933]], "relaxed_in": "r²SCAN", "starting_structure": "a calculated one, made by putting other elements into a structure from the Materials Project or the Crystallography Open Database and relaxing it with the learned potential PET-OMat"}, "ground_state": {"method": "r²SCAN", "program": "dft", "energy_above_hull_meV_per_atom": 11, "magnetic_order": "antiferromagnetic", "kind_of_order_is_decided_in_this_method": false}, "notes_on_the_results": {"notes": ["The remaining notes are on the crystal's structure and ground state.", "The magnetic order is undecided, since the lowest states are too close to rank with confidence.", "The gap depends on the order: in r²SCAN and on the same k-points, another state, with a net moment of 2.0 μB per formula unit, has a gap that is 0.13 eV narrower.", "Without a U, the gap in r²SCAN of a compound with moments on an open d shell can be several times too narrow.", "The ground state leaves out spin–orbit coupling, which is strong on Ru, and can change or remove the moments, and with them the order and any gap."]}, "run_times": {"this_property": ["r²SCAN single point with electric field gradients (18 atoms, 96 k-points, spin-polarised): 48 s on 16 vCPUs (Intel Xeon)."]}}